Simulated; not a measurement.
{"subject": "Diffusion of one Fe adatom on Cu(111)", "series": ["Adatoms on Cu(111), in which the adatom changes", "Fe adatoms on metals' close-packed faces, in which the substrate's metal changes"], "substrate": "The cell has Cu₆₄ and one adatom, in 10.07 × 10.07 Å at 60°, and is 21.7 Å high. It was cut from the fcc crystal (a = 3.561 Å in r²SCAN+rVV10), with close-packed rows along x, and its lowest 32 atoms are held. The clean slab was relaxed in each semilocal method, also from one random shake, which found nothing lower by over 0.02 eV. No other reconstruction was tried, whatever the real face does.", "method": {"r²SCAN+rVV10": "Plane-wave PAW in the DFT code, with a cutoff of 510 eV (the middle of a smooth one), 3 × 3 k-points centred on Γ, Gaussian smearing of 0.15 eV extrapolated to zero, and a dipole correction. Spin is collinear, with a free moment. Each site and saddle is converged to 0.03 eV/Å on DFT's own forces, and each saddle's DFT curvature along its path is negative or nearly zero, unless a doubt says otherwise. Forces had an SCF tolerance of 1e-6 eV an atom, which is looser than the default. Each energy had the default, and the program's search for lower electronic states.", "PBEsol": "Converged in the same way at its own lattice constant (+0.1%), with a cutoff of 420 eV. Its points began at r²SCAN+rVV10's, and it had no search of its own for other sites or paths.", "RPBE": "Converged in the same way at its own lattice constant (+3.2%), with a cutoff of 420 eV. Its points began at r²SCAN+rVV10's, and it had no search of its own for other sites or paths.", "search": "The learned potential PET-OMat-S v1.0.0, corrected to this case's 9 r²SCAN+rVV10 points, proposed the structures. From 6 unlike places it found 2 sites and traced 1 path between sites, and 4 exchanges with one surface atom, of which DFT followed the lowest if it came within about 0.6 eV of the hops. Every energy here is DFT's, but which sites a saddle joins, and the stability of each point in other directions, rest on that corrected potential. An exchange that DFT didn't follow can still end far below the adatom's lowest site.", "left_out": "The energies have no zero-point or thermal part, and no spin–orbit coupling. The cell is neutral, and the surface has no defects but those named."}, "known_errors": ["Against 87 measured barriers on flat faces, mostly of metals, r²SCAN+rVV10's median error is 26% (0.08 eV), more often too high than too low, which misses our mark of 20%. Between cases that share an adatom or a substrate and differ by over 0.1 eV, it has the right order in 169 of 186 pairs, with a mean error of 47% of the mean difference. The measurements have errors too, and those of different laboratories sometimes differ severalfold. On the 67 that all three have, the median errors are 25% in r²SCAN+rVV10, 26% in PBEsol and 19% in RPBE.", "Against 26 measured adsorption energies of metal atoms, nearly all on metals, r²SCAN+rVV10's median error is 26% (0.53 eV; always guessing the measured median gives 15%), and it binds too strongly in 21. That misses our mark of 10%.", "A harder search from other starts, begun on another potential, was made for 24 random cases of this sort. It changed none of 31 barriers by over 0.03 eV, and 2 more had a value in only one of the searches. Rearranged structures are only met by chance, and it met one over 0.1 eV below the usual search's lowest in 1 of those cases. In one its lowest site was 1.6 eV (20%) higher.", "In 15 random cases on flat metals, two more layers with a finer k-mesh and more vacuum changed barriers by a mean of 0.01 eV (2% of their mean size) and at most 0.03 eV, and adsorption energies by a mean of 0.04 eV (1% or less of their mean size) and at most 0.14 eV. In 1 case the larger cell gave no barrier. In one more the two cells' lowest sites were unlike structures, 2.8 eV apart.", "In 11 random cases on flat metals, a wider cell changed barriers by a mean of 0.01 eV (3% of their mean size) and at most 0.07 eV, and adsorption energies by a mean of 0.04 eV (1% of their mean size) and at most 0.11 eV. In one more the two cells' lowest sites were unlike structures, 1.1 eV apart."], "meanings": "An adsorption energy is from the clean slab and the free atom, and is negative where the atom binds. A barrier for hopping is the highest saddle on the lowest route that was found from the adatom's lowest site to a copy of it, less that site's energy. A structure counts as rearranged, and not as a site, if an atom of the slab has left its place, or if the adatom lies over 2 Å below where it would touch the slab from above (by covalent radii).", "energies_eV": {"barrier for hopping, in the easiest direction": {"r²SCAN+rVV10": 0.054, "PBEsol": 0.047, "RPBE": 0.05}, "adsorption energy": {"r²SCAN+rVV10": -3.021, "PBEsol": -3.252, "RPBE": -2.362}}, "agreement_between_methods": ["The barrier for hopping spans 0.007 eV among these 3 methods, or 14% of their mean size.", "The adsorption energy spans 0.890 eV among these 3 methods, or 31% of their mean size.", "They agree on the sign of each energy that more than one of them gives."], "rates_per_second": {"about": "At 25, 100, 250 and 400 °C, for crossing one copy of that saddle from the site that its barrier counts from, by transition-state theory with no tunnelling or recrossing. Every method takes r²SCAN+rVV10's prefactors, which treat the adatom alone, on a held slab, as a quantum harmonic oscillator. The prefactors haven't been checked against measurements, and an error of 0.1 eV in a barrier changes a rate 49-fold at 25 °C and 5.6-fold at 400 °C.", "hopping, in the easiest direction": {"prefactor": "2.2e12, 2.2e12, 2.2e12, 2.2e12 (from vibrations of 2.9, 2.9 and 6.0 THz at the site, and 3.8 and 6.1 THz across the saddle)", "note": "The barrier is under 3 kT from 25 °C in r²SCAN+rVV10, PBEsol and RPBE. The motion is then no longer by separate hops, and the rate is only a scale.", "r²SCAN+rVV10": "2.6e11, 4.0e11, 6.5e11, 8.5e11", "PBEsol": "3.5e11, 5.0e11, 7.6e11, 9.6e11", "RPBE": "3.1e11, 4.6e11, 7.1e11, 9.1e11", "fastest_over_slowest": "1.3, 1.2, 1.2, 1.1"}}, "routes_in_r²SCAN+rVV10": {"barrier for hopping, in the easiest direction": "Routes of this height span the whole plane. On the corrected potential one of them has 2 moves, of 1.5 and 1.5 Å, and advances by (-1.3, 2.2) Å."}, "sites_and_saddles_in_r²SCAN+rVV10": {"lowest site": {"place": "an fcc hollow (above no atom of the second layer)", "nearest_neighbours_A": "2 Cu at 2.39, 1 Cu at 2.40", "height_over_the_clean_slab's_outermost_atom_A": 1.85, "most_displaced_atom_of_the_slab": "Cu, by 0.05 Å", "adatom's_Bader_charge_e": 0.36, "adatom's_Hirshfeld_moment_muB": 3.4, "cell's_moment_muB": 3.3, "change_in_the_work_function_eV": -0.67, "atoms_around_the_adatom_A": "Fe 0.00 0.00 0.00; Cu -1.30 -0.74 -1.87; Cu 1.30 -0.74 -1.87; Cu 0.00 1.50 -1.86; Cu 0.00 -2.89 -1.82; Cu 2.51 1.46 -1.82; Cu -2.51 1.46 -1.82; Cu 0.00 -1.45 -3.89; Cu 1.26 0.73 -3.89; Cu -1.26 0.73 -3.89"}, "saddle of the hop": {"energy_over_the_lowest_site_eV": 0.054, "place": "a bridge", "nearest_neighbours_A": "2 Cu at 2.33, 1 Cu at 2.73, 1 Cu at 2.77", "height_over_the_clean_slab's_outermost_atom_A": 1.83, "most_displaced_atom_of_the_slab": "Cu, by 0.11 Å", "adatom's_Bader_charge_e": 0.36, "adatom's_Hirshfeld_moment_muB": 3.38, "cell's_moment_muB": 3.35, "change_in_the_work_function_eV": -0.66, "adatom's_rough_share_of_the_motion_along_the_path": 0.97, "atoms_around_the_adatom_A": "Fe 0.00 0.00 0.00; Cu -1.34 0.02 -1.90; Cu 1.34 0.02 -1.90; Cu 0.00 -2.11 -1.74; Cu 0.00 2.15 -1.75; Cu -2.53 -2.17 -1.82; Cu 2.53 -2.17 -1.82; Cu -2.52 2.21 -1.81; Cu 2.53 2.21 -1.82; Cu 0.00 -0.71 -3.88"}, "other site 1": {"energy_over_the_lowest_site_eV": 0.008, "place": "an hcp hollow (above an atom of the second layer)", "nearest_neighbours_A": "3 Cu at 2.39", "height_over_the_clean_slab's_outermost_atom_A": 1.85, "most_displaced_atom_of_the_slab": "Cu, by 0.05 Å", "adatom's_Bader_charge_e": 0.36, "adatom's_Hirshfeld_moment_muB": 3.4, "cell's_moment_muB": 3.31, "change_in_the_work_function_eV": -0.67, "atoms_around_the_adatom_A": "Fe 0.00 0.00 0.00; Cu 1.30 0.74 -1.87; Cu -1.30 0.74 -1.87; Cu 0.00 -1.50 -1.87; Cu 0.00 2.89 -1.83; Cu -2.51 -1.45 -1.83; Cu 2.51 -1.45 -1.83; Cu 0.00 0.00 -3.90"}}, "clean_surface": {"work_function_eV": {"r²SCAN+rVV10": 4.93, "PBEsol": 4.93, "RPBE": 4.6}, "top_layer's_d_band_centre_from_the_Fermi_level_eV": {"r²SCAN+rVV10": {"Cu": -2.63}}}, "free_atom": {"moment_muB": {"r²SCAN+rVV10": 4.0, "PBEsol": 4.0, "RPBE": 4.0}}, "run_times": ["r²SCAN+rVV10 relaxation of a bulk metal in the DFT code (1 atoms): 8 s on 8 vCPUs (AMD EPYC).", "r²SCAN+rVV10 relaxation of a clean slab (64 atoms): 268 s on 16 vCPUs (AMD EPYC).", "search for sites and paths on the learned potential PET-OMat-S v1.0.0 (65 atoms): 127 s on 8 vCPUs (AMD EPYC).", "r²SCAN+rVV10 single points that steer the search in the DFT code, 3 runs (65 atoms): 111 to 182 s each on 16 vCPUs (AMD EPYC).", "search for sites and paths on the learned potential PET-OMat-S v1.0.0, corrected to the DFT points so far, 5 runs (65 atoms): 27 to 143 s each on 8 vCPUs (AMD EPYC).", "r²SCAN+rVV10 points that settle a minimum, and its search for lower states, in the DFT code, 2 runs (65 atoms): 218 to 258 s each on 16 vCPUs (AMD EPYC).", "r²SCAN+rVV10 points that settle a saddle, and its search for lower states, in the DFT code (65 atoms): 442 s on 16 vCPUs (AMD EPYC).", "r²SCAN+rVV10 single point of a clean slab, with the search for lower states, in the DFT code (64 atoms): 305 s on 16 vCPUs (AMD EPYC).", "r²SCAN+rVV10 states of a free atom in the DFT code (1 atoms): 74 s on 8 vCPUs (AMD EPYC).", "r²SCAN+rVV10 single points for the adatom's vibrations in the DFT code, 2 runs (65 atoms): 465 to 553 s each on 16 vCPUs (AMD EPYC).", "PBEsol relaxation of a bulk metal in the DFT code (1 atoms): 7 s on 8 vCPUs (AMD EPYC).", "PBEsol relaxation of a clean slab, 2 runs (64 atoms): 11 to 136 s each on 16 vCPUs (AMD EPYC).", "PBEsol single point of a clean slab, with the search for lower states, in the DFT code (64 atoms): 141 s on 16 vCPUs (AMD EPYC).", "PBEsol states of a free atom in the DFT code (1 atoms): 20 s on 8 vCPUs (AMD EPYC).", "PBEsol points that settle a minimum, and its search for lower states, in the DFT code, 2 runs (65 atoms): 191 to 194 s each on 16 vCPUs (AMD EPYC).", "PBEsol points that settle a saddle, and its search for lower states, in the DFT code (65 atoms): 216 s on 16 vCPUs (AMD EPYC).", "RPBE relaxation of a bulk metal in the DFT code (1 atoms): 6 s on 8 vCPUs (AMD EPYC).", "RPBE relaxation of a clean slab, 2 runs (64 atoms): 14 to 157 s each on 16 vCPUs (AMD EPYC).", "RPBE single point of a clean slab, with the search for lower states, in the DFT code (64 atoms): 157 s on 16 vCPUs (AMD EPYC).", "RPBE states of a free atom in the DFT code (1 atoms): 76 s on 8 vCPUs (AMD EPYC).", "RPBE points that settle a minimum, and its search for lower states, in the DFT code, 2 runs (65 atoms): 168 to 182 s each on 16 vCPUs (AMD EPYC).", "RPBE points that settle a saddle, and its search for lower states, in the DFT code (65 atoms): 238 s on 16 vCPUs (AMD EPYC)."]}